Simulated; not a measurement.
{"formula": "Pr3Si6N11", "space_group": "P4bm", "property": "second-order optical susceptibility", "method": {"name": "r²SCAN perturbation theory to third order, for the electrons at low frequency with the ions held", "program": "Our DFT code for the response for the crystal's structure, with our own scripts for the figures over directions", "known_error": "In our tests on 17 crystals with gaps over 1.5 eV in r²SCAN, a main entry was typically 15% from the one measured with infrared light and at worst 3 times it, in NaNO₂, and small entries were far rougher."}, "notes": ["The response has local fields but no excitons, and keeps r²SCAN's own gap, which is about 3.4 eV on its k-mesh, though a mesh can miss the band edges.", "d is half of χ⁽²⁾, in Voigt's notation with x, y and z along a, b and c. Symmetry, and Kleinman's at low frequency, gives the entries that aren't listed, and all change sign in the inverted crystal.", "A powder's d is Kurtz and Perry's root mean square over orientations, which ignores phase matching. The largest d is a size, without its sign.", "Miller's ratio is the powder's d over the cube of the mean linear susceptibility.", "The tests that give the known error had no compound of Pr.", "The remaining notes are on the crystal's structure and ground state.", "Pr is calculated as trivalent, with its 4f electrons held in the core, so their moment and levels are left out. Its PAW file is pslibrary's, regenerated with an added f projector that was set by agreement with VASP.", "The gap in r²SCAN is usually too narrow, but the 4f levels that are left out, above all Pr's and Tb's, can really lie inside a wide gap, and make the real one narrower still."], "values": {"powder_d_pm_per_V": 3.83, "largest_d_with_pump_and_harmonic_polarised_alike_pm_per_V": 4.14, "light_polarised_for_that_d": "at θ = 59° from z, at any φ", "d_pm_per_V": {"d31": 4.07, "d33": -3.52}, "refractive_indices_for_light_polarised": {"across c": 2.292, "along c": 2.216}, "miller_ratio_pm_per_V": 0.054}, "structure": {"cell": {"a": 10.131, "c": 4.861}, "sites": [["Pr", "2a", 0, 0, 0], ["Pr", "4c", 0.1817, 0.6817, 0.0173], ["Si", "4c", 0.383, 0.883, 0.0502], ["Si", "8d", 0.0788, 0.2093, 0.5404], ["N", "2b", 0.5, 0, 0.0774], ["N", "4c", 0.3464, 0.8464, 0.7046], ["N", "8d", 0.0754, 0.2312, 0.188], ["N", "8d", 0.0797, 0.8211, 0.6489]], "relaxed_in": "r²SCAN", "starting_structure": "a measured one from the Crystallography Open Database"}, "ground_state": {"method": "r²SCAN", "program": "our DFT code", "energy_above_hull_meV_per_atom": 0, "magnetic_order_without_4f_moments": "none"}, "notes_on_the_results": {"notes": ["The structure was relaxed with older ones, and in this build has forces of up to 0.13 eV/Å. That build's file for Pr also holds the 4f electrons in the core. It would give a slightly different structure, which could change the smaller entries, but all the values are for the printed structure."]}, "run_times": {"this_property": ["Our DFT code, r²SCAN DFPT Raman tensors and χ⁽²⁾ with their ground state (40 atoms, 16 k-points, further k-points of its own for the field's response): 5.0 min on 16 vCPUs (Intel Xeon)."]}}